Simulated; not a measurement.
{"formula": "BiGaTeO6", "space_group": "P-31c", "property": "infrared spectrum", "method": {"name": "r²SCAN, from the harmonic vibrations at Γ and the Born charges", "program": "dft", "known_error": "In our tests of r²SCAN on 200 measured infrared and Raman lines of 41 crystals, half of the frequencies were within 1.6% and nine in ten within 7%, soft ones worst, but no intensity was compared with a measurement."}, "notes": ["By symmetry, the optical modes are 3A1g + 8Eg, seen in Raman spectra alone; 5A2u + 9Eu, seen in infrared spectra alone; and 4A1u + 5A2g, seen in neither.", "Only a few kinds of bond are examined in naming a mode's motion, so it may also stretch others.", "The lines are at their harmonic, transverse frequencies. Stability away from Γ wasn't calculated. Intensities are areas, averaged over directions and for a mole of the formula as it's written. A relative one has the largest as 100, and is null where symmetry forbids the line. Brackets give the direction of the field that is absorbed. Only the main shares of the kinetic energy are given.", "The values leave out spin–orbit coupling.", "The remaining notes are on the crystal's structure and ground state.", "With spin–orbit coupling a gap in r²SCAN is usually too narrow, so it needn't be nearer the real one than the gap without."], "caution": "Some of these results are doubtful; see the notes after them.", "structure": {"cell": {"a": 5.164, "c": 10.015}, "sites": [["Bi", "2b", 0, 0, 0], ["Ga", "2c", "1/3", "2/3", 0.25], ["Te", "2d", "2/3", "1/3", 0.25], ["O", "12i", 0.0075, 0.3743, 0.6427]], "relaxed_in": "r²SCAN", "starting_structure": "a calculated one from the Alexandria database"}, "values": {"infrared_active_lines": 14, "strongest_line_cm-1": 374, "its_intensity_km_per_mol": 1981, "total_intensity_km_per_mol": 8574, "highest_polar_longitudinal_frequency_cm-1": 715, "lines": [{"frequency_cm-1": 76, "symmetry": "Eu (⊥ c)", "relative_intensity": 0, "raman_active": false, "kinetic_energy": "Bi 99%"}, {"frequency_cm-1": 97, "symmetry": "Eg", "relative_intensity": null, "raman_active": true, "kinetic_energy": "Te 44%, O 30%, Ga 26%"}, {"frequency_cm-1": 101, "symmetry": "Eu (⊥ c)", "relative_intensity": 25, "raman_active": false, "kinetic_energy": "Bi 58%, Te 16%, O 16%"}, {"frequency_cm-1": 105, "symmetry": "A2u (∥ c)", "relative_intensity": 23, "raman_active": false, "kinetic_energy": "Bi 55%, O 28%"}, {"frequency_cm-1": 130, "symmetry": "A2g", "relative_intensity": null, "raman_active": false, "kinetic_energy": "Te 37%, O 34%, Ga 29%"}, {"frequency_cm-1": 149, "symmetry": "A1u", "relative_intensity": null, "raman_active": false, "kinetic_energy": "Bi 99%"}, {"frequency_cm-1": 153, "symmetry": "A2g", "relative_intensity": null, "raman_active": false, "kinetic_energy": "Ga 58%, Te 37%"}, {"frequency_cm-1": 159, "symmetry": "A2u (∥ c)", "relative_intensity": 0, "raman_active": false, "kinetic_energy": "Ga 66%, Te 29%"}, {"frequency_cm-1": 201, "symmetry": "Eu (⊥ c)", "relative_intensity": 0, "raman_active": false, "kinetic_energy": "O 95%"}, {"frequency_cm-1": 234, "symmetry": "Eg", "relative_intensity": null, "raman_active": true, "kinetic_energy": "O 89%"}, {"frequency_cm-1": 240, "symmetry": "A2u (∥ c)", "relative_intensity": 16, "raman_active": false, "kinetic_energy": "O 95%"}, {"frequency_cm-1": 284, "symmetry": "Eu (⊥ c)", "relative_intensity": 26, "raman_active": false, "kinetic_energy": "O 71%, Ga 29%"}, {"frequency_cm-1": 298, "symmetry": "Eg", "relative_intensity": null, "raman_active": true, "kinetic_energy": "Ga 50%, O 47%"}, {"frequency_cm-1": 302, "symmetry": "A1u", "relative_intensity": null, "raman_active": false, "kinetic_energy": "O 100%"}, {"frequency_cm-1": 311, "symmetry": "Eu (⊥ c)", "relative_intensity": 9, "raman_active": false, "kinetic_energy": "Ga 41%, O 35%, Te 22%"}, {"frequency_cm-1": 320, "symmetry": "A2g", "relative_intensity": null, "raman_active": false, "kinetic_energy": "O 87%"}, {"frequency_cm-1": 326, "symmetry": "Eg", "relative_intensity": null, "raman_active": true, "kinetic_energy": "O 55%, Te 32%"}, {"frequency_cm-1": 346, "symmetry": "A1g", "relative_intensity": null, "raman_active": true, "kinetic_energy": "O 100%"}, {"frequency_cm-1": 374, "symmetry": "Eu (⊥ c)", "relative_intensity": 100, "raman_active": false, "kinetic_energy": "O 79%, Te 21%"}, {"frequency_cm-1": 423, "symmetry": "Eg", "relative_intensity": null, "raman_active": true, "kinetic_energy": "O 94%", "motion": "stretches Ga–O"}, {"frequency_cm-1": 442, "symmetry": "A2u (∥ c)", "relative_intensity": 74, "raman_active": false, "kinetic_energy": "O 63%, Te 20%, Ga 16%", "motion": "stretches Ga–O"}, {"frequency_cm-1": 497, "symmetry": "Eu (⊥ c)", "relative_intensity": 96, "raman_active": false, "kinetic_energy": "O 90%", "motion": "stretches Ga–O"}, {"frequency_cm-1": 512, "symmetry": "Eg", "relative_intensity": null, "raman_active": true, "kinetic_energy": "O 90%", "motion": "stretches Ga–O"}, {"frequency_cm-1": 530, "symmetry": "A2g", "relative_intensity": null, "raman_active": false, "kinetic_energy": "O 92%", "motion": "stretches Ga–O"}, {"frequency_cm-1": 538, "symmetry": "Eu (⊥ c)", "relative_intensity": 1, "raman_active": false, "kinetic_energy": "O 100%", "motion": "stretches Te–O"}, {"frequency_cm-1": 594, "symmetry": "Eg", "relative_intensity": null, "raman_active": true, "kinetic_energy": "O 99%", "motion": "stretches Te–O"}, {"frequency_cm-1": 596, "symmetry": "A1g", "relative_intensity": null, "raman_active": true, "kinetic_energy": "O 100%", "motion": "stretches Ga–O"}, {"frequency_cm-1": 598, "symmetry": "A1u", "relative_intensity": null, "raman_active": false, "kinetic_energy": "O 100%", "motion": "stretches Ga–O"}, {"frequency_cm-1": 607, "symmetry": "A2u (∥ c)", "relative_intensity": 32, "raman_active": false, "kinetic_energy": "O 91%", "motion": "stretches Te–O"}, {"frequency_cm-1": 635, "symmetry": "Eu (⊥ c)", "relative_intensity": 30, "raman_active": false, "kinetic_energy": "O 96%", "motion": "stretches Te–O"}, {"frequency_cm-1": 676, "symmetry": "Eg", "relative_intensity": null, "raman_active": true, "kinetic_energy": "O 95%", "motion": "stretches Te–O"}, {"frequency_cm-1": 698, "symmetry": "A1u", "relative_intensity": null, "raman_active": false, "kinetic_energy": "O 99%", "motion": "stretches Te–O"}, {"frequency_cm-1": 706, "symmetry": "A1g", "relative_intensity": null, "raman_active": true, "kinetic_energy": "O 100%", "motion": "stretches Te–O"}, {"frequency_cm-1": 721, "symmetry": "A2g", "relative_intensity": null, "raman_active": false, "kinetic_energy": "O 83%", "motion": "stretches Te–O"}]}, "ground_state": {"method": "r²SCAN", "program": "dft", "energy_above_hull_meV_per_atom": 0, "magnetic_order": "none"}, "notes_on_the_results": {"notes": ["The second strongest line, at 497 cm⁻¹, is 96% as strong as the strongest, so a small error could make them change places.", "The Born charges, as means over directions and each element's atoms, are 5.13 for Bi, 3.30 for Ga, 5.46 for Te and −2.32 for O. A line's dipole needn't follow from the mean Born charges, since their principal values run from −3.68 to −1.19 for O.", "The remaining notes are on the crystal's structure and ground state.", "Without spin–orbit coupling, a wide gap in r²SCAN of an oxide of Bi is typically within about 10% of the measured edge of absorption."]}, "run_times": {"this_property": ["r²SCAN DFPT Γ-point phonons, permittivity and Born charges with their ground state (18 atoms, 48 k-points, further k-points of its own for the field's response): 68 s on 16 vCPUs (Intel Xeon)."]}}